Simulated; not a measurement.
{"formula": "In2Te3", "space_group": "P-3m1", "property": "relaxed structure and formation energy", "method": {"name": "r²SCAN+rVV10", "program": "dft", "known_error": "On layered crystals in our tests, it missed measured formation enthalpies by 0.08 eV per atom and volumes by 1.9% on average. Its competing phases and elements may have used any of our builds. Put on one zero, their energies agreed within 0.13 meV per atom in nine of ten, but about one magnetic run in fifty ended in another state."}, "notes": ["A learned potential took the relaxation's first steps, and DFT finished it. No distortion of lower symmetry was looked for, except any that an order of spins or orbitals brings, so the crystal may be unstable against one.", "The values with spin–orbit coupling rest on a further run, with no atom moved. All the others leave it out.", "The hull is built from a list of measured and predicted phases of these elements, in the same method. Most of those were relaxed by a learned potential and then loosely by DFT, which in a few left the potential's cell as it was.", "The states at the Fermi level are averaged over about 0.1 eV.", "A label such as Te1 counts that element's sites, in the structure's order.", "The formation energy is relative to fcc In and trigonal Te."], "values": {"formation_energy_eV_per_atom": -0.357, "energy_above_hull_meV_per_atom": 63, "cohesive_energy_eV_per_atom": 2.92, "band_gap_eV": 0.0, "states_at_fermi_level_per_eV_per_atom": 0.37, "unenhanced_sommerfeld_coefficient_mJ_per_K2_per_mol_of_atoms": 0.88, "density_g_per_cm3": 6.46, "volume_Å3_per_atom": 31.47, "magnetic_order": "none", "formation_energy_with_spin_orbit_eV_per_atom": -0.357, "band_gap_with_spin_orbit_eV": 0.0, "states_at_fermi_level_with_spin_orbit_per_eV_per_atom": 0.42, "dimensions_of_bonding": 2, "is_polar": false, "nearest_neighbours_Å": {"In–Te": 2.87}, "neighbours": {"In": "6 Te (3 at 2.87 and 3 at 3.15 Å) [InTe₆ octahedron, angles 85 to 96°]", "Te1": "6 In at 3.15 Å", "Te2": "3 In at 2.87 Å"}, "lowest_mixture_of_other_formulas": [{"formula": "In7Te10", "space_group": "R32", "share_of_atoms": 0.907, "formation_energy_eV_per_atom": -0.424, "structure_is_from": "the Materials Project"}, {"formula": "In2Te5", "space_group": "I4/m", "share_of_atoms": 0.093, "formation_energy_eV_per_atom": -0.309, "structure_is_by_analogy": true}], "energy_above_that_mixture_meV_per_atom": 56}, "measured": ["Measured on In2Te3 (sphalerite, high-temperature, F-43m): band gap 1.0 eV (298 K, approximate).", "Measured on In2Te3 (α, F-43m): band gap 1.12 eV (300 K, electrical).", "Measured on In2Te3 (F-43m): cohesive energy 2.72 eV per atom (heats of formation).", "Measured on In2Te3 (β, sphalerite, F-43m): density 5.73 g/cm³.", "Measured on In2Te3 (F-43m): density 5.75 g/cm³.", "Measured on In2Te3 (α, sphalerite, F-43m): density 5.79 g/cm³.", "Measured on In2Te3 (F-43m): formation enthalpy -191.7 kJ/mol.", "Measured on In2Te3 (F-43m): formation enthalpy -0.408 eV/atom (298 K).", "Measured on In2Te3 (ZnS type, F-43m): formation enthalpy -199 kJ/mol (298 K).", "Measured on In2Te3 (F-43m): volume 35.18 Å³/atom (diffraction)."], "structure": {"cell": {"a": 4.254, "c": 10.039}, "sites": [["In", "2d", "1/3", "2/3", 0.1958], ["Te", "1a", 0, 0, 0], ["Te", "2d", "1/3", "2/3", 0.6558]], "relaxed_in": "r²SCAN+rVV10", "before_relaxation": {"source": "a calculated one from the Alexandria database", "space_group": "P-3m1", "cell": {"a": 4.32, "c": 10.013}, "sites": [["In", "2d", "1/3", "2/3", 0.1969], ["Te", "1a", 0, 0, 0], ["Te", "2d", "1/3", "2/3", 0.652]]}}, "notes_on_the_results": {"notes": ["Through its 6 Te, In shares edges with 9 In, and corners with 3 In (In–Te–In 180°).", "The strongest bonds, judged by their lengths, form layers, and the shortest contact between those is Te–Te at 3.98 Å.", "The crystal lies 63 meV per atom above another structure of this formula, one from our own calculations in space group Cc. That structure has a formation energy of −0.420 eV per atom and 36.0 Å³ per atom, and is listed with 10 atoms in its primitive cell. On its own mesh of k-points, that structure's gap is 1.0 eV in r²SCAN+rVV10 (a full calculation, which looks between those k-points, may find it up to 1 eV narrower, or closed).", "No moments survive from a start with parallel spins."]}, "run_times": {"relaxation_and_ground_state": ["The learned potential PET-MAD, first guess at the structure, which DFT may not use (5 atoms): 13 s on 4 vCPUs (AMD EPYC).", "r²SCAN+rVV10 single point, 3 runs (5 atoms): from 7 s (243 k-points, light settings) to 10 s (243 k-points, spin-polarised, light settings) on 4 vCPUs (Intel Xeon), summing to 27 s.", "r²SCAN+rVV10 relaxation (5 atoms, 243 k-points, 7 steps): 23 s on 4 vCPUs (Intel Xeon).", "r²SCAN+rVV10 relaxation (5 atoms, 576 k-points, 5 steps): 11 s on 16 vCPUs (Intel Xeon).", "r²SCAN+rVV10 single point with band energies (5 atoms, 324 k-points, bands at 192 k-points): 11 s on 16 vCPUs (Intel Xeon).", "r²SCAN+rVV10 single point with density of states (5 atoms, 144 k-points, 1,152-point k-mesh for the density of states): 12 s on 4 vCPUs (Intel Xeon).", "r²SCAN+rVV10+SOC single point with density of states (5 atoms, 144 k-points, 1,152-point k-mesh for the density of states): 16 s on 16 vCPUs (Intel Xeon).", "Together these used 15 vCPU-minutes."]}}